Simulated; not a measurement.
{"formula": "Rb2CmCl5", "space_group": "Pnma", "property": "electric field gradients and quadrupole couplings", "method": {"name": "r²SCAN+rVV10", "program": "dft", "known_error": "In our tests on 74 crystals, none a known magnet or with a U, 83 quadrupole couplings lay typically 10% from the measured ones, but small ones can be far off, and in four salts with nearly degenerate d orbitals Fe's Mössbauer splittings were mostly 1.6 to 3 times too large."}, "notes": ["The gradients are for atoms at rest. Vzz is the tensor's principal value of largest size. A coupling is the size of eQVzz/h, for the isotope's tabulated quadrupole moment Q (Stone, IAEA, INDC(NDS)-0833, 2021). A site's number counts its element's sites in the structure's order.", "Spin–orbit coupling is left out, which can move the gradients at and beside Cm. In our tests it moved some heavy elements' by next to nothing, and Bi's in Bi₂Se₃ by over half.", "The gradients are those of the magnetic state, whose order, uneven filling of the orbitals or slight distortion can give a site a gradient or an asymmetry that the structure's symmetry forbids. Where it makes a site's atoms differ, the largest is given. An NQR line leaves out the hyperfine field of that order, which would split it.", "The remaining notes are on the crystal's structure and ground state.", "Nearly all the compounds of Cm from which the hull is built are copies of like elements' compounds, so a missing competing phase is likelier than usual.", "The gap of a halide in r²SCAN+rVV10 is typically 25 to 35% too narrow, by our tests.", "With spin–orbit coupling a gap in r²SCAN+rVV10 is usually too narrow, so it needn't be nearer the real one than the gap without.", "r²SCAN+rVV10 can choose the wrong magnetic order, or give one to a crystal that really has none."], "caution": "Some of these results are doubtful; see the notes after them.", "structure": {"cell": {"a": 12.885, "b": 8.841, "c": 8.08}, "sites": [["Rb", "8d", 0.1701, 0.0082, 0.0651], ["Cm", "4c", 0.0057, 0.25, 0.5735], ["Cl", "4c", 0.0095, 0.25, 0.9139], ["Cl", "4c", 0.1818, 0.25, 0.3868], ["Cl", "4c", 0.2993, 0.25, 0.8487], ["Cl", "8d", 0.0694, 0.5441, 0.6677]], "relaxed_in": "r²SCAN+rVV10", "starting_structure": "a guess, made by putting other elements into another crystal's structure, with its cell estimated from like compounds, by learned potentials and a fit to DFT's volumes"}, "values": {"sites": {"Rb": {"Vzz_1e21_V_per_m2": -2.05, "asymmetry": 0.91, "isotope": "87Rb", "quadrupole_coupling_size_MHz": 6.63, "highest_NQR_line_MHz": 3.74}, "Cm": {"Vzz_1e21_V_per_m2": null}, "Cl1": {"Vzz_1e21_V_per_m2": 4.51, "asymmetry": 0.27, "Vzz_axis": "along c (towards a neighbouring Cm)", "isotope": "35Cl", "quadrupole_coupling_size_MHz": 8.92, "highest_NQR_line_MHz": 4.51}, "Cl2": {"Vzz_1e21_V_per_m2": 3.15, "asymmetry": 0.09, "Vzz_axis": "towards a neighbouring Cm", "isotope": "35Cl", "quadrupole_coupling_size_MHz": 6.22, "highest_NQR_line_MHz": 3.12}, "Cl3": {"Vzz_1e21_V_per_m2": 3.63, "asymmetry": 0.81, "Vzz_axis": "towards a neighbouring Cm", "isotope": "35Cl", "quadrupole_coupling_size_MHz": 7.18, "highest_NQR_line_MHz": 3.96}, "Cl4": {"Vzz_1e21_V_per_m2": 3.69, "asymmetry": 0.87, "Vzz_axis": "at 37° to its shortest bond (to Cm)", "isotope": "35Cl", "quadrupole_coupling_size_MHz": 7.29, "highest_NQR_line_MHz": 4.08}}}, "ground_state": {"method": "r²SCAN+rVV10", "program": "dft", "energy_above_hull_meV_per_atom": 0, "magnetic_order": "antiferromagnetic", "kind_of_order_is_decided_in_this_method": false}, "notes_on_the_results": {"notes": ["In 10²¹ V/m², Vzz comes out as −18.7 (asymmetry 0.22) at Cm. That isn't given as a value, since the f shell may be partly filled, and this calculation can't be relied on for which of its orbitals are filled.", "By Löwdin's projections, Cl1's p orbital along the axis of Vzz holds 1.81 electrons, and the two across it 1.91 each on average; Cl3's p orbital along the axis of Vzz holds 1.81 electrons, and the two across it 1.90 each on average; Cl4's p orbital along the axis of Vzz holds 1.77 electrons, and the two across it 1.86 each on average. These counts move charge from anions to cations, so they compare only between sites with like neighbours, and to about 0.03 electron. In our tests an imbalance of under 0.2 electron followed the gradient poorly.", "Where the asymmetry is near 1, Vzz's sign and axis say little.", "The remaining notes are on the crystal's structure and ground state.", "The magnetic order is undecided, since the lowest states are too close to rank with confidence.", "The ground state's band edges weren't searched for again with spin–orbit coupling, so its gap with that may be too wide."]}, "run_times": {"this_property": ["r²SCAN+rVV10 single point with electric field gradients (32 atoms, 48 k-points, spin-polarised): 3.1 min on 16 vCPUs (Intel Xeon).", "r²SCAN+rVV10 single point (32 atoms, 48 k-points, spin-polarised): 2.4 min on 16 vCPUs (Intel Xeon).", "Together these used 89 vCPU-minutes."]}}